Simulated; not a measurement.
{"formula": "Sr2Ni3PdAs4", "space_group": "P-4m2", "property": "electric field gradients and quadrupole couplings", "method": {"name": "r²SCAN", "program": "our DFT code", "known_error": "In our tests on 74 crystals, 83 quadrupole couplings of various elements lay typically 10% from the measured ones, and within 25% four times in five, though small ones can be far off."}, "notes": ["The gradients are for atoms at rest. Vzz is the tensor's principal value of largest size. A coupling is the size of eQVzz/h, for the isotope's tabulated quadrupole moment Q (Stone, IAEA, INDC(NDS)-0833, 2021). A site's number counts its element's sites in the structure's order."], "caution": "Some of these results are doubtful; see the notes after them.", "structure": {"cell": {"a": 4.286, "c": 9.701}, "sites": [["Sr", "2g", 0, 0.5, 0.2529], ["Ni", "1a", 0, 0, 0], ["Ni", "2g", 0, 0.5, 0.6134], ["Pd", "1b", 0.5, 0.5, 0], ["As", "1c", 0.5, 0.5, 0.5], ["As", "1d", 0, 0, 0.5], ["As", "2g", 0, 0.5, 0.862]], "relaxed_in": "r²SCAN", "starting_structure": "a calculated one from the Alexandria database"}, "values": {"sites": {"Sr": {"Vzz_1e21_V_per_m2": 0.29, "asymmetry": 0.86, "isotope": "87Sr", "quadrupole_coupling_size_MHz": 2.1, "highest_NQR_line_MHz": 0.329}, "Ni1": {"Vzz_1e21_V_per_m2": 0.06, "asymmetry": 0.0, "isotope": "61Ni", "quadrupole_coupling_size_MHz": 0.248, "highest_NQR_line_MHz": 0.124}, "Ni2": {"Vzz_1e21_V_per_m2": -1.57, "asymmetry": 0.01, "isotope": "61Ni", "quadrupole_coupling_size_MHz": 6.15, "highest_NQR_line_MHz": 3.07}, "Pd": {"Vzz_1e21_V_per_m2": null}, "As1": {"Vzz_1e21_V_per_m2": -12.6, "asymmetry": 0.0, "Vzz_axis": "along c", "isotope": "75As", "quadrupole_coupling_size_MHz": 94.5, "highest_NQR_line_MHz": 47.2}, "As2": {"Vzz_1e21_V_per_m2": -13.1, "asymmetry": 0.0, "Vzz_axis": "along c", "isotope": "75As", "quadrupole_coupling_size_MHz": 98.4, "highest_NQR_line_MHz": 49.2}, "As3": {"Vzz_1e21_V_per_m2": -1.87, "asymmetry": 0.49, "Vzz_axis": "at right angles to c", "isotope": "75As", "quadrupole_coupling_size_MHz": 14.1, "highest_NQR_line_MHz": 7.31}}}, "ground_state": {"method": "r²SCAN", "program": "our DFT code", "energy_above_hull_meV_per_atom": 23, "magnetic_order": "none"}, "notes_on_the_results": {"notes": ["In 10²¹ V/m², Vzz comes out as +1.88 (asymmetry 0.00) at Pd. That isn't given as a value, since it's what is left of large parts that cancel, on which our codes have disagreed.", "By Löwdin's projections, As1's p orbital along the axis of Vzz holds 1.35 electrons, and the two across it 1.14 each on average; As2's p orbital along the axis of Vzz holds 1.35 electrons, and the two across it 1.14 each on average; As3's p orbital along the axis of Vzz holds 1.30 electrons, and the two across it 1.25 each on average. These counts move charge from anions to cations, so they compare only between sites with like neighbours, and to about 0.03 electron. In our tests such counts followed large changes of a gradient, but not always those of about 10%.", "The gradient at Ni1 and Ni2 is less sure than the known error says. In our repeats of gradients over 0.3 × 10²¹ V/m² that passed our other checks, our DFT code's and VASP's sizes differed by over a quarter at 17 of 48 sites of Ni and 12 of 44 of Ir, against 4% of all others.", "At Sr, Ni1 and Ni2, a coarser mesh of k-points may change the gradient by up to a quarter, or by 0.04 × 10²¹ V/m² where it is small.", "Where the asymmetry is near 1, Vzz's sign and axis say little."]}, "run_times": {"this_property": ["Our DFT code, r²SCAN single point with electric field gradients (10 atoms, 2,250 k-points): 47 s on 16 vCPUs (AMD EPYC).", "Our DFT code, r²SCAN single point with electric field gradients (10 atoms, 1,024 k-points): 79 s on 4 vCPUs (AMD EPYC).", "Our DFT code, r²SCAN single point (10 atoms, 486 k-points): 54 s on 4 vCPUs (AMD EPYC).", "Together these used 21 vCPU-minutes."]}}